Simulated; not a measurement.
{"fragment": "cyclo[CH2CH2CH2CHCH]", "formula": "C5H8", "face": "RuAl(100)", "about": "Part of a network of reactions for the thermal atomic layer deposition of RuAl on itself. The slab was cut from the crystal at rev-vdW-DF2's lattice (a = 2.993 Å), and is 8.8 Å thick, with its lowest 57% of atoms held and Al outermost. In rev-vdW-DF2 it had the lowest surface energy of 8 endings of 5 low-index faces that aren't polar, each in its smallest cell, at chemical potentials midway between those of the film's equilibria with its two neighbouring solids. In rev-vdW-DF2's tests of this slab with Cl, CO and an adatom, a finer k-mesh than the energies' moved an energy of adsorption by up to 0.02 eV (0.9%), a wider cell (where the site was the same) by 0.02 eV (0.9%), and more held layers by 0.02 eV (1.2%), where the percentages are of those energies' mean size.", "method": "Plane-wave PAW DFT. rev-vdW-DF2 made the structures and vibrations, from starts that learned potentials proposed, and r²SCAN+rVV10, optB88-vdW and RPBE are single points on those structures. optB88-vdW is close kin to rev-vdW-DF2, so their agreement shows little, and RPBE has no dispersion, so it binds large fragments too weakly. A star marks what is adsorbed. Each fragment is alone in its cell on a clean face, where a film that grows is crowded and rough. Energies are electronic, with no zero-point energy unless they say so. The slab is Al48Ru36, with its lowest 48 atoms held, in a cell of 1.07 nm² by 27.5 Å, with a dipole correction. Its k-mesh is 2×2 shifted for structures and 3×3 for energies, which are extrapolated from a Gaussian smearing of 0.2 eV. Each energy had a search for lower electronic states. rev-vdW-DF2's also tested for a magnet, and the other methods have spin only where it found one. Free molecules and solids were relaxed in rev-vdW-DF2 too, in cells and meshes of their own, and each method has one cutoff for them and the slab. Atoms count as bonded within 1.22 times the sum of their covalent radii plus 0.1 Å, and hollows of different stacking aren't told apart. Wavenumbers are with the slab held still, so by the reduced mass the stretch of a bond to one of its atoms is too low, by up to about half where that atom is much the lighter.", "search": "The learned potential PET-MAD relaxed 112 starts, which were made by docking it at random sites. It then tried 96 changes to the lowest. Another learned potential relaxed 144 more starts. DFT relaxed 5 of the proposed structures.", "known_errors": ["Against 9 binding energies of H, O and small molecules on Ru, Rh and Ir, derived from measurements, the mean absolute error was 0.33 eV (29% of the mean size) in rev-vdW-DF2, 0.49 (43%) in r²SCAN+rVV10, 0.33 (29%) in optB88-vdW and 0.29 (25%) in RPBE. In rev-vdW-DF2, all of them were too strong. RPBE's error is mostly that of NH₃ and two alkanes, which it binds too weakly or not at all. In rev-vdW-DF2, 7 differences between them of over 0.2 eV (0.61 on average) were 25% off, and 100% had the right sign. So rev-vdW-DF2 missed our pass mark (0.2 eV and 25%, with differences under 50% off and 85% right in sign). Trends between faces are barely tested. No measured case had a halogen, a precursor or a large ligand, or was on Mo or a compound.", "A random 75 early fragments were searched again, about three times as hard and from another seed. In rev-vdW-DF2 that found a state over 0.1 eV lower (3% of a mean formation energy) in 6 of them, by at most 0.8 eV. The larger ones among them had had about 50 to 65 starts on PET-MAD, where later ones have 112."], "adsorption_energy_eV": {"reaction": "cyclo[CH2CH2CH2CHCH](g) → cyclo[CH2CH2CH2CHCH]*", "rev-vdW-DF2": -1.04, "r²SCAN+rVV10": -0.89, "optB88-vdW": -1.14, "RPBE": -0.21, "range": "0.93 eV, 113% of their mean size (0.25 eV without RPBE)", "signs": "agree"}, "formation_energy_eV": {"reaction": "5 CH4(g) → cyclo[CH2CH2CH2CHCH]* + 6 H2(g)", "rev-vdW-DF2": 3.76, "r²SCAN+rVV10": 4.53, "optB88-vdW": 3.66, "RPBE": 5.16, "range": "1.50 eV, 35% of their mean size (0.87 eV without RPBE)", "signs": "agree"}, "desorption": {"about": "Whole, by detailed balance with an ideal gas, assuming that every collision sticks with no barrier, on 15 sites a nm². It may react sooner. The adsorbate's atoms vibrate harmonically on a rigid slab, with imaginary modes and those under 50 cm⁻¹ raised to that, which understates the entropy of what is loosely bound.", "°C": [200, 300, 400], "rev-vdW-DF2_zero_point_change_on_adsorbing_eV": -0.04, "free_energy_of_adsorption_at_10_Pa_eV": {"rev-vdW-DF2": [0.28, 0.56, 0.84], "r²SCAN+rVV10": [0.43, 0.71, 0.99], "optB88-vdW": [0.18, 0.46, 0.74]}, "log10_rate_constant_per_s": {"rev-vdW-DF2": [6.9, 8.9, 10.2], "r²SCAN+rVV10": [8.5, 10.2, 11.3], "optB88-vdW": [5.9, 8.0, 9.4], "range": [2.6, 2.2, 1.9]}, "unbound_at_this_structure_or_too_weakly_bound_for_a_rate_in": ["RPBE"]}, "in_rev-vdW-DF2": {"bonded": "C to 1 Al (×2)", "bonds_to_the_slab_Å": {"C1–Al(s)": [2.03], "C3–Al(s)": [2.03]}, "own_bonds_Å": {"C1–C3": 1.58, "C3–C5": 1.53, "C5–C8": 1.53, "C1–C11": 1.53, "C8–C11": 1.53}, "bader_charge_e": -1.49, "bader_charges_e": {"C1": -0.6, "C3": -0.6, "C5": 0.04, "C8": 0.04, "C11": 0.04}, "work_function_eV": {"clean": 3.36, "with_it": 3.67}, "largest_move_of_a_slab_atom_Å": 0.26, "wavenumbers_cm-1": "66 98 140 188 218 270 395 477 569 660 798 817 856 895 905 911 976 984 1001 1004 1129 1138 1177 1221 1227 1248 1250 1269 1377 1385 1430 2589 2602 2876 2900 2925 2964 2966 2971", "poses_and_their_eV_above_it_on_the_structures_mesh": [["C to 1 Al (×2)", 0.0], ["C to 1 Al (×2)", 0.1]], "structure_Å": "C1 0.00 0.00 2.18; H2 -0.52 0.79 2.76; C3 -0.88 -1.32 2.18; H4 -1.81 -1.14 2.75; C5 -0.04 -2.37 2.92; H6 0.59 -2.97 2.20; H7 -0.64 -3.11 3.46; C8 0.94 -1.58 3.81; H9 0.41 -1.23 4.71; H10 1.81 -2.16 4.13; C11 1.29 -0.38 2.92; H12 2.09 -0.73 2.20; H13 1.75 0.46 3.46; Al(s) 0.23 0.63 0.26; Al(s) -1.37 -1.77 0.26"}, "run_times": ["a search for a fragment's poses with the learned potential PET-MAD (97 atoms): 623 s on 16 vCPUs (AMD EPYC).", "relaxations with a learned potential, and not DFT (97 atoms): 20 s on one shared H100.", "rev-vdW-DF2 relaxation of a slab, 6 runs (84 to 97 atoms): 28 to 159 s each on 16 vCPUs (AMD EPYC).", "rev-vdW-DF2 single point on a slab, with a search for lower electronic states, 3 runs (84 to 97 atoms): 16 to 362 s each on 16 vCPUs (AMD EPYC).", "r²SCAN+rVV10 single point on a slab, with a search for lower electronic states, 2 runs (84 to 97 atoms): 105 to 121 s each on 16 vCPUs (AMD EPYC).", "optB88-vdW single point on a slab, with a search for lower electronic states, 2 runs (84 to 97 atoms): 30 to 74 s each on 16 vCPUs (AMD EPYC).", "RPBE single point on a slab, with a search for lower electronic states, 2 runs (84 to 97 atoms): 25 to 41 s each on 16 vCPUs (AMD EPYC).", "rev-vdW-DF2 force constants of an adsorbate by finite differences in the DFT code, 3 runs (97 atoms): 446 to 615 s each on 16 vCPUs (AMD EPYC)."]}